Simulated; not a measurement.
{"title": "On fluorinated β-Ga₂O₃(010), with 11.6 F per nm², one Ga atom takes 3 acac in exchange for the surface's halide", "sort": "ligand exchange", "process": "A model of a step in thermal atomic layer etching. Materials and reagents are varied systematically, so this pair needn't be a known or workable etch.", "surface": "fluorinated β-Ga₂O₃(010), with 11.6 F per nm². The reacting atom is one of the top Ga atoms, chosen for its bonds to F. It starts with 3 F and 2 O as neighbours, of which no F is terminal.", "notation": "Each energy is that of its equation's right side less the left, so it's negative where energy is released. What isn't in square brackets is a gas. acac is acetylacetonate.", "series": [{"series": "On fluorides and fluorinated surfaces, a metal atom takes 3 acac in exchange for the surface's halide", "what_changes": "the surface", "here": "fluorinated β-Ga₂O₃(010), with 11.6 F per nm²"}, {"series": "On fluorinated β-Ga₂O₃(010), with 11.6 F per nm², one Ga atom takes 3 of an anionic ligand in exchange for the surface's halide", "what_changes": "the ligand", "here": "acac"}, {"series": "On fluorinated β-Ga₂O₃(010), with 11.6 F per nm², one Ga atom takes one acac after another", "what_changes": "their number", "here": 3}, {"series": "On fluorides and fluorinated surfaces, a metal atom takes as many acac as its valence", "what_changes": "the surface", "here": "fluorinated β-Ga₂O₃(010), with 11.6 F per nm²"}], "method": {"slab": "The slab was cut from the bulk crystal, with 6 planes, of which the lowest 2 are held. Some of the top layer's O were each exchanged for two F, at places that were sought with the learned potential PET-MAD and ranked in r²SCAN+rVV10. Its back has the same ending, which is held too. For this record DFT relaxed all but the 48 held atoms of the slab's 136 (Ga₄₈O₅₆F₃₂), in a periodic cell of 11.59 by 12.21 Å at 104° (1.37 nm²) that is 30 Å high.", "dft": "Plane-wave PAW DFT in our DFT code, with a cutoff of 570 eV (around which the plane waves fade out), the Γ point alone, Gaussian smearing of 0.02 eV and a dipole correction. Each gas is one molecule in a box, at the same cutoff. Structures were converged on r²SCAN+rVV10's own forces, to 0.03 eV/Å unless a doubt says otherwise, by our optimiser, in which a learned potential only chooses the next point. Each energy is then a single point with a search for lower electronic states, magnetic ones included. The values in HSE06-D3(BJ), rev-vdW-DF2, RPBE and ωB97M-V are such single points on r²SCAN+rVV10's structures, and not those methods' own minima or saddles. RPBE has no dispersion term, so can put a state that dispersion binds, as it does a large adsorbed molecule, far too high.", "search": "Each changed surface was searched with the potential PET-MAD-S 1.6, learned from r²SCAN without spin, with D3(BJ) added, in 528 to 624 relaxations from random starts, short hot dynamics, ligands placed anew and hops of anions. Only forms in which every ligand is whole and bonded to the reacting atom, and no other metal atom has moved by over 1.6 Å, were counted. Those counts include a deeper search, from new starts and with more moves of anions, for the surface with 2 acac on its Ga atom and 2 F fewer, the surface with 3 acac on its Ga atom and 3 F fewer and the surface without its Ga atom and 3 F. The vacancy was also searched without the limit on moves. Molecules' shapes and spins were searched with the learned potential OrbMol-v2. DFT relaxed the lowest one or few of each, and its own lowest is given. A lower form may exist."}, "known_errors": ["This sort missed our check against the temperatures at which chlorosilanes and TiCl₄ begin to etch fluoride powders, which tests only an order. Over 17 cases, the energy of an atom's whole removal from one flat face in r²SCAN+rVV10 put 28 of 38 like pairs (74%) in the measured order, where the mark was 75% and chance gives 50%. Those cases rest on seven slabs, and no other ligand or sort of surface was tested.", "A search with twice the effort and another seed led DFT to a form of one of the changed surfaces over 0.1 eV lower in 11 of 46 repeated cases (by up to 1.33 eV). Those repeats were made without any deeper search. On halides, slabs with 1.5 to 2.1 times the atoms changed 12 cases' energies by 0.076 eV on average (2.1% of their mean size), and by at most 0.22. VASP, on the same structures and where it found the same total moments, changed 26 cases' energies by 0.035 eV on average (1.3% of their mean size), and by at most 0.18. A finer k-mesh changed 24 cases' energies by 0.007 eV on average (0.2% of their mean size), and by at most 0.08.", "With two or more ligands on the atom, one search alone can miss a far lower form. ", "Molecules and crystals passed our check of the changes between like cases, against measured or tabulated enthalpies, which include the vibrations that these energies lack. r²SCAN+rVV10's mean errors, with their shares of the enthalpies' mean size, were 0.17 eV (5%) for 19 sublimations of halides, 0.10 eV (9%) for 13 gaseous dimers and adducts, 0.31 eV (33%) for 9 gas reactions that each exchange two to four F for Cl (half of it from InF₃ alone) and 0.33 eV (35%) for 4 reactions that form gaseous acetylacetonates. In the first two groups its values mostly lie above the enthalpies. On r²SCAN+rVV10's structures the four shares were 4, 8, 50 and 52% in HSE06-D3(BJ); 11, 10, 39 and 46% in rev-vdW-DF2; 43, 42, 41 and 53% in RPBE; 4, 5, 35 and 24% in ωB97M-V.", "Energies are electronic ones, extrapolated to no smearing, with no zero-point, thermal or entropy terms and no spin–orbit coupling. They hold for this slab and coverage, and the slab's size wasn't varied for this case.", "These are differences between minima. No barrier was calculated, nor any decomposition of the ligands, and each gas is the one written molecule, though some would condense or form larger ones."], "doubts": ["Some of these results are doubtful; see the notes after them."], "values": [{"quantity": "energy to take up the last ligand from its acid", "definition": "[the surface with 2 acac on its Ga atom and 2 F fewer] + Hacac → [the surface with 3 acac on its Ga atom and 3 F fewer] + HF", "eV": {"r²SCAN+rVV10": 0.62, "HSE06-D3(BJ)": 0.47, "rev-vdW-DF2": 0.74, "RPBE": 2.01, "ωB97M-V": 0.32}, "agreement": "The 4 methods with dispersion agree on the sign, and span 0.42 eV, or 68% of r²SCAN+rVV10's value. RPBE, without dispersion, has the same sign as r²SCAN+rVV10."}, {"quantity": "energy for the atom to leave with its ligands", "definition": "[the surface with 3 acac on its Ga atom and 3 F fewer] → [the surface without its Ga atom and 3 F] + Ga(acac)₃", "eV": {"r²SCAN+rVV10": 4.38, "HSE06-D3(BJ)": 4.01, "rev-vdW-DF2": 3.27, "RPBE": -0.97, "ωB97M-V": 4.69}, "agreement": "The 4 methods with dispersion agree on the sign, and span 1.42 eV, or 32% of r²SCAN+rVV10's value. RPBE, without dispersion, has the opposite sign to r²SCAN+rVV10."}, {"quantity": "energy for the atom to leave as its plain halide", "definition": "[the starting surface] → [the surface without its Ga atom and 3 F] + GaF₃", "eV": {"r²SCAN+rVV10": 4.97, "HSE06-D3(BJ)": 4.35, "rev-vdW-DF2": 3.98, "RPBE": 2.21, "ωB97M-V": 4.9}, "agreement": "The 4 methods with dispersion agree on the sign, and span 0.99 eV, or 20% of r²SCAN+rVV10's value. RPBE, without dispersion, has the same sign as r²SCAN+rVV10."}, {"quantity": "energy of the whole removal from this site", "definition": "[the starting surface] + 3 Hacac → [the surface without its Ga atom and 3 F] + Ga(acac)₃ + 3 HF", "eV": {"r²SCAN+rVV10": 3.69, "HSE06-D3(BJ)": 3.19, "rev-vdW-DF2": 3.08, "RPBE": 2.05, "ωB97M-V": 3.53}, "agreement": "The 4 methods with dispersion agree on the sign, and span 0.61 eV, or 17% of r²SCAN+rVV10's value. RPBE, without dispersion, has the same sign as r²SCAN+rVV10."}, {"quantity": "energy of the vacancy's healing", "definition": "[the surface without its Ga atom and 3 F] → [the surface without its Ga atom and 3 F, with its other metal atoms free to change sites]", "eV": {"r²SCAN+rVV10": -1.22, "HSE06-D3(BJ)": -1.05, "rev-vdW-DF2": -0.94, "RPBE": -0.64, "ωB97M-V": -1.12}, "agreement": "The 4 methods with dispersion agree on the sign, and span 0.28 eV, or 23% of r²SCAN+rVV10's value. RPBE, without dispersion, has the same sign as r²SCAN+rVV10."}, {"quantity": "energy to take up the last ligand from another reagent", "definition": "[the surface with 2 acac on its Ga atom and 2 F fewer] + Sn(acac)₂ → [the surface with 3 acac on its Ga atom and 3 F fewer] + SnF(acac)", "eV": {"r²SCAN+rVV10": 0.39, "HSE06-D3(BJ)": 0.24, "rev-vdW-DF2": 0.48, "RPBE": 1.44, "ωB97M-V": 0.17}, "agreement": "The 4 methods with dispersion agree on the sign, and span 0.31 eV, or 79% of r²SCAN+rVV10's value. RPBE, without dispersion, has the same sign as r²SCAN+rVV10."}, {"quantity": "energy of the whole removal from this site by that reagent", "definition": "[the starting surface] + 3 Sn(acac)₂ → [the surface without its Ga atom and 3 F] + Ga(acac)₃ + 3 SnF(acac)", "eV": {"r²SCAN+rVV10": 3.01, "HSE06-D3(BJ)": 2.51, "rev-vdW-DF2": 2.3, "RPBE": 0.35, "ωB97M-V": 3.09}, "agreement": "The 4 methods with dispersion agree on the sign, and span 0.79 eV, or 26% of r²SCAN+rVV10's value. RPBE, without dispersion, has the same sign as r²SCAN+rVV10."}], "notes": ["In the search for the surface with 2 acac on its Ga atom and 2 F fewer, the learned potential met a form 0.83 eV below its own lowest, in which a ligand was no longer bonded to the reacting atom, and which DFT didn't calculate. That form was passed over, so the state may be metastable.", "In the search for the surface with 3 acac on its Ga atom and 3 F fewer, the learned potential met a form 1.92 eV below its own lowest, in which a ligand was no longer bonded to the reacting atom, and which DFT didn't calculate. That form was passed over, so the state may be metastable.", "The energies of leaving and removal are to the vacancy at the atom's own site. Adding the energy of healing gives them once its neighbours have moved."], "states": {"about": "All of these are r²SCAN+rVV10's, unless a key names another method. An atom's number is its place in the cell, and a bonded neighbour is any atom within about 1.3 times the sum of the covalent radii. A slab's gap and edges are those of the whole thin slab at its k-points, surface states and underside included, so they aren't the material's own. Where a molecule has no bound empty level, its LUMO is a state of its box. The dipole is the whole cell's, and is positive where its positive end is on top. Numbers differ from state to state. Positions are those of the reacting atom, its ligands and their bonded neighbours, or of the atoms around a vacancy, with the vacuum along +z.", "each": [{"state": "the starting surface", "formula": "Ga₄₈O₅₆F₃₂", "bonded_neighbours_Å": {"Ga125": "O102 1.85, O116 1.87, F109 1.93, F131 1.94, F129 1.98"}, "bonds_that_tie_it_to_the_surface_Å": {"Ga125": [1.85, 1.87, 1.93, 1.94, 1.98]}, "bader_charges_e": {"Ga125": 2.11}, "gap_eV": {"r²SCAN+rVV10": 3.34, "HSE06-D3(BJ)": 4.58}, "band_edges_from_the_vacuum_eV": {"r²SCAN+rVV10": {"highest_filled": -8.92, "lowest_empty": -5.59}, "HSE06-D3(BJ)": {"highest_filled": -9.83, "lowest_empty": -5.24}}, "dipole_e_Å": 0.0, "positions_Å": "O102 4.33 -0.01 13.62; F109 5.69 2.14 14.81; O116 2.88 2.11 14.84; Ga125 4.26 0.91 15.23; F129 5.79 0.00 16.08; F131 2.89 0.00 16.27"}, {"state": "the surface with 2 acac on its Ga atom and 2 F fewer", "formula": "Ga₄₈C₁₀H₁₄O₆₀F₃₀", "other_starts_relaxed_by_dft_lie_higher_by_eV": [0.0, 0.03, 0.28], "bonded_neighbours_Å": {"Ga125": "O116 1.90, O102 1.92, O155 1.97, O135 2.03, F109 1.97, F129 2.09"}, "bonds_that_tie_it_to_the_surface_Å": {"Ga125": [1.9, 1.92, 1.97, 2.09]}, "ligands'_bonds_to_metal_atoms_Å": ["acac: O135–Ga125 2.03, O135–Ga127 2.21, O141–Ga127 1.90", "acac: O149–Ga118 1.86, O155–Ga125 1.97"], "rise_from_its_starting_place_Å": 0.13, "bader_charges_e": {"Ga125": 2.1, "O135": -1.24, "O141": -1.22, "O149": -1.21, "O155": -1.26, "sum over the ligands": -1.17}, "gap_eV": {"r²SCAN+rVV10": 2.54, "HSE06-D3(BJ)": 3.4}, "dipole_e_Å": 1.51}, {"state": "the surface with 3 acac on its Ga atom and 3 F fewer", "formula": "Ga₄₈C₁₅H₂₁O₆₂F₂₉", "other_starts_relaxed_by_dft_lie_higher_by_eV": [0.68, 0.68, 0.68, 0.71, 0.73, 0.75], "bonded_neighbours_Å": {"Ga124": "O115 1.85, O162 1.93, O154 1.93, O102 1.94, O140 2.33, F128 1.99"}, "bonds_that_tie_it_to_the_surface_Å": {"Ga124": [1.85, 1.94, 1.99]}, "ligands'_bonds_to_metal_atoms_Å": ["acac: O134–Ga126 1.96, O140–Ga124 2.33, O140–Ga126 1.96", "acac: C151–Ga125 2.00, O154–Ga124 1.93", "acac: O162–Ga124 1.93, O168–Ga117 1.85"], "rise_from_its_starting_place_Å": 0.17, "bader_charges_e": {"Ga124": 2.11, "O134": -1.22, "O140": -1.26, "O148": -1.21, "O154": -1.26, "O162": -1.27, "O168": -1.23, "sum over the ligands": -1.64}, "gap_eV": {"r²SCAN+rVV10": 2.37, "HSE06-D3(BJ)": 3.46}, "band_edges_from_the_vacuum_eV": {"r²SCAN+rVV10": {"highest_filled": -5.91, "lowest_empty": -3.54}, "HSE06-D3(BJ)": {"highest_filled": -6.63, "lowest_empty": -3.17}}, "dipole_e_Å": 1.46, "positions_Å": "O102 4.27 0.12 13.77; O115 2.70 2.17 14.84; Ga117 2.89 4.01 14.89; Ga124 4.13 1.14 15.40; Ga125 7.52 -1.09 15.38; Ga126 1.45 -1.06 15.35; F128 5.79 2.06 14.78; O134 1.16 -2.29 16.85; C135 1.01 -1.94 18.05; C136 0.62 -3.03 19.00; C137 1.20 -0.62 18.49; C138 1.84 0.37 17.76; C139 2.00 1.72 18.36; O140 2.37 0.16 16.58; H141 -0.25 -3.55 18.62; H142 0.44 -2.66 20.01; H143 1.44 -3.76 19.01; H144 0.88 -0.36 19.49; H145 1.37 1.82 19.24; H146 1.74 2.48 17.62; H147 3.04 1.90 18.64; O148 7.22 -0.24 19.06; C149 7.61 -1.14 18.34; C150 8.90 -1.86 18.57; C151 6.80 -1.61 17.16; C152 5.44 -1.05 17.19; C153 4.43 -1.62 18.10; O154 5.22 -0.11 16.40; H155 9.40 -1.44 19.44; H156 8.72 -2.93 18.71; H157 9.54 -1.77 17.69; H158 6.78 -2.71 17.16; H159 3.75 -0.86 18.49; H160 3.85 -2.34 17.51; H161 4.92 -2.15 18.91; O162 4.35 2.47 16.79; C163 5.16 3.26 17.37; C164 6.53 2.79 17.73; C165 4.71 4.53 17.76; C166 3.43 5.02 17.48; C167 2.90 6.23 18.15; O168 2.59 4.44 16.67; H169 7.01 2.35 16.85; H170 6.46 1.98 18.46; H171 7.15 3.58 18.12; H172 5.36 5.15 18.35; H173 3.65 6.72 18.77; H174 2.04 5.94 18.76; H175 2.51 6.92 17.40"}, {"state": "Hacac", "formula": "C₅H₈O₂", "bonded_neighbours_Å": {"H1": "O8 1.03"}, "bader_charges_e": {"H1": 0.65, "O8": -1.2}}, {"state": "HF", "formula": "HF", "bonded_neighbours_Å": {"H1": "F2 0.92"}, "bader_charges_e": {"H1": 0.72, "F2": -0.72}}, {"state": "the surface without its Ga atom and 3 F", "formula": "Ga₄₇O₅₆F₂₉", "other_starts_relaxed_by_dft_lie_higher_by_eV": [0.31], "bonded_neighbours_Å": {"Ga125": "F129 1.74, O103 1.90, O102 1.94, O115 1.96, O113 2.07", "O115": "Ga117 1.78, Ga99 1.89, Ga125 1.96", "O102": "Ga81 1.84, Ga98 1.87, Ga125 1.94", "Ga117": "F131 1.72, F110 1.94, O115 1.78, O90 1.88", "F129": "Ga125 1.74", "F127": "Ga124 1.72", "Ga97": "O112 1.91, O101 1.92, O85 1.93, O105 2.07, O73 2.13, F110 1.94", "Ga124": "F127 1.72, F109 1.87, O114 1.83, O101 1.87"}, "gap_eV": {"r²SCAN+rVV10": 3.19, "HSE06-D3(BJ)": 4.46}, "dipole_e_Å": -0.48, "positions_Å": "Ga97 4.27 13.74 13.60; O102 1.35 11.76 13.66; O115 -0.17 13.72 14.86; Ga117 1.11 14.94 15.05; Ga124 4.48 10.82 15.21; Ga125 -0.06 11.77 14.98; F127 4.19 11.77 16.62; F129 -0.16 11.69 16.72"}, {"state": "Ga(acac)₃", "formula": "GaC₁₅H₂₁O₆", "bonded_neighbours_Å": {"Ga1": "O16 1.95, O22 1.95, O2 1.96, O30 1.96, O36 1.96, O8 1.96"}, "bader_charges_e": {"Ga1": 2.09, "O2": -1.23, "O8": -1.24, "O16": -1.23, "O22": -1.23, "O30": -1.24, "O36": -1.23}, "homo_lumo_gap_eV": {"r²SCAN+rVV10": 3.7, "HSE06-D3(BJ)": 4.53}, "positions_Å": "Ga1 10.62 9.77 10.06; O2 10.84 8.56 8.54; C3 10.01 7.67 8.16; C4 10.48 6.82 7.02; C5 8.75 7.45 8.71; C6 8.19 8.21 9.75; C7 6.81 7.90 10.24; O8 8.77 9.18 10.34; H9 11.41 6.33 7.30; H10 9.75 6.07 6.73; H11 10.70 7.46 6.16; H12 8.15 6.66 8.30; H13 6.84 7.70 11.31; H14 6.18 8.79 10.10; H15 6.36 7.06 9.72; O16 12.47 10.35 9.83; C17 12.85 11.38 9.20; C18 14.33 11.63 9.24; C19 12.02 12.26 8.49; C20 10.64 12.11 8.36; C21 9.86 13.10 7.55; O22 9.95 11.18 8.89; H23 14.62 12.53 8.71; H24 14.85 10.77 8.81; H25 14.65 11.71 10.28; H26 12.49 13.10 8.00; H27 9.10 13.56 8.19; H28 9.33 12.57 6.76; H29 10.49 13.87 7.11; O30 10.40 10.99 11.57; C31 10.49 10.68 12.80; C32 10.17 11.79 13.76; C33 10.87 9.43 13.30; C34 11.24 8.34 12.50; C35 11.66 7.05 13.15; O36 11.25 8.33 11.23; H37 10.29 11.49 14.80; H38 9.14 12.11 13.59; H39 10.81 12.64 13.55; H40 10.91 9.30 14.37; H41 11.65 7.11 14.24; H42 12.67 6.80 12.81; H43 11.00 6.25 12.81"}, {"state": "GaF₃", "formula": "GaF₃", "bonded_neighbours_Å": {"Ga1": "F4 1.72, F2 1.72, F3 1.72"}, "bader_charges_e": {"Ga1": 2.07, "F4": -0.69}}, {"state": "the surface without its Ga atom and 3 F, with its other metal atoms free to change sites", "formula": "Ga₄₇O₅₆F₂₉", "other_starts_relaxed_by_dft_lie_higher_by_eV": [0.27, 0.5], "bonded_neighbours_Å": {"Ga124": "O112 1.88, O114 1.89, O102 1.91, O103 1.95, F127 1.94", "O114": "Ga116 1.81, Ga124 1.89, Ga99 1.94", "O102": "Ga81 1.82, Ga98 1.89, Ga124 1.91", "Ga116": "F130 1.72, F126 1.92, O114 1.81, O90 1.85", "F127": "Ga125 1.87, Ga124 1.94", "Ga97": "O85 1.89, O111 1.89, O101 1.93, O105 2.02, O73 2.20, F126 1.94", "Ga98": "O86 1.87, O112 1.88, O102 1.89, O107 1.96, O74 1.98", "Ga125": "F128 1.86, F127 1.87, F110 1.90, F109 1.90, O103 2.02, O104 2.03"}, "gap_eV": {"r²SCAN+rVV10": 3.37, "HSE06-D3(BJ)": 4.61}, "dipole_e_Å": -0.31}, {"state": "Sn(acac)₂", "formula": "SnC₁₀H₁₄O₄", "bonded_neighbours_Å": {"Sn1": "O8 2.15, O22 2.15, O2 2.26, O16 2.26"}, "bader_charges_e": {"Sn1": 1.45, "O22": -1.25}}, {"state": "SnF(acac)", "formula": "SnC₅H₇O₂F", "bonded_neighbours_Å": {"Sn1": "F2 1.96, O9 2.13, O3 2.13"}, "bader_charges_e": {"Sn1": 1.44, "F2": -0.76, "O9": -1.25}}]}, "notes_on_the_results": {"doubts": ["In the surface with 3 acac on its Ga atom and 3 F fewer the ligands come within 2.6 Å of their periodic images, so its energy is that of a crowded layer."]}, "run_times": ["r²SCAN+rVV10 relaxation in our DFT code, with the learned potential PET-MAD choosing the steps, 18 runs (132 to 175 atoms): 33 to 261 s each on 16 vCPUs (AMD EPYC, Intel Xeon).", "r²SCAN+rVV10 single point in our DFT code, with a search for lower electronic states, 18 runs (132 to 175 atoms): 56 to 217 s each on 16 vCPUs (AMD EPYC, AMD EPYC 9755).", "search for low forms with the learned potential PET-MAD and D3(BJ), 7 runs (132 to 175 atoms): 1,573 to 8,536 s each on 16 vCPUs (AMD EPYC, Intel Xeon).", "search for low forms with the learned potential PET-MAD and D3(BJ), 3 runs (132 to 136 atoms): 1,759 to 1,982 s each on 32 vCPUs (AMD EPYC, Intel Xeon).", "rev-vdW-DF2 single point in our DFT code, with a search for lower electronic states, 5 runs (132 to 175 atoms): 44 to 249 s each on 16 vCPUs (AMD EPYC, Intel Xeon).", "RPBE single point in our DFT code, with a search for lower electronic states, 5 runs (132 to 175 atoms): 32 to 159 s each on 16 vCPUs (AMD EPYC, AMD EPYC 9755).", "HSE06-D3(BJ) single point in our DFT code, with a search for lower electronic states, 4 runs (132 to 162 atoms): 14 to 20 s each on one H200.", "ωB97M-V single point in our DFT code, with a search for lower electronic states, 3 runs (132 to 136 atoms): 28 to 46 s each on one H200.", "ωB97M-V single point in our DFT code, with a search for lower electronic states (162 atoms): 47 s on one H100.", "HSE06-D3(BJ) single point in our DFT code, with a search for lower electronic states (175 atoms): 393 s on 16 vCPUs (AMD EPYC).", "ωB97M-V single point in our DFT code, with a search for lower electronic states (175 atoms): 1,631 s on 16 vCPUs (AMD EPYC).", "search for a molecule's low forms with the learned potential OrbMol-v2, 6 runs (2 to 43 atoms): 16 to 932 s each on 8 vCPUs (AMD EPYC).", "r²SCAN+rVV10 relaxation of a molecule in our DFT code, with the learned potential OrbMol-v2 choosing the steps, 6 runs (2 to 43 atoms): 12 to 823 s each on 16 vCPUs (AMD EPYC).", "r²SCAN+rVV10 single point of a molecule in our DFT code, with a search for lower electronic states, 4 runs (2 to 16 atoms): 29 to 53 s each on 8 vCPUs (AMD EPYC).", "rev-vdW-DF2 single point of a molecule in our DFT code, with a search for lower electronic states, 4 runs (2 to 16 atoms): 18 to 34 s each on 8 vCPUs (AMD EPYC).", "RPBE single point of a molecule in our DFT code, with a search for lower electronic states, 4 runs (2 to 16 atoms): 9 to 20 s each on 8 vCPUs (AMD EPYC).", "HSE06-D3(BJ) single point of a molecule in our DFT code, with a search for lower electronic states, 4 runs (15 to 43 atoms): 13 to 19 s each on one H200.", "ωB97M-V single point of a molecule in our DFT code, with a search for lower electronic states, 4 runs (15 to 43 atoms): 21 to 34 s each on one H200.", "HSE06-D3(BJ) single point of a molecule in our DFT code, with a search for lower electronic states, 2 runs (2 to 4 atoms): 19 to 23 s each on 8 vCPUs (AMD EPYC).", "ωB97M-V single point of a molecule in our DFT code, with a search for lower electronic states, 2 runs (2 to 4 atoms): 61 to 66 s each on 8 vCPUs (AMD EPYC).", "r²SCAN+rVV10 single point of a molecule in our DFT code, with a search for lower electronic states, 2 runs (29 to 43 atoms): 47 to 74 s each on 16 vCPUs (AMD EPYC).", "rev-vdW-DF2 single point of a molecule in our DFT code, with a search for lower electronic states, 2 runs (29 to 43 atoms): 32 to 44 s each on 16 vCPUs (AMD EPYC).", "RPBE single point of a molecule in our DFT code, with a search for lower electronic states, 2 runs (29 to 43 atoms): 17 to 26 s each on 16 vCPUs (AMD EPYC)."]}